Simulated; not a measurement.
{"property": "core-level binding energies and their shifts (XPS)", "surface": "bare TiN(100)", "species": "C2H4 (ethylene), adsorbed whole. 2 of its C are each bonded to 1 Ti of the surface.", "structure_from": "r²SCAN+rVV10 in our DFT code relaxed it, after a search with a learned potential. It's the lowest structure found in which the adsorbate stays whole, and its reactions, which may lead lower, weren't searched for. In that functional it lies at -0.54 eV from the clean slab and the free adsorbate.", "series": ["Core levels after adsorption of the C2 hydrocarbons on bare TiN(100), changing the order of the C–C bond", "Core levels after adsorption of C2H4 on the metals, nitrides and oxides that meet in selective deposition, changing the surface"], "slab": "The slab was cut from the bulk crystal, with 4 atomic layers. The lowest 2 are held at the bulk's places. Here its cell has 52 Ti, 52 N, 2 C and 4 H in all, on 1.16 nm², which makes 0.86 of the added species per nm².", "definition": "A binding energy is the energy that takes one electron out of that atom's core shell, with the other electrons relaxed and the nuclei held, as in the main line of an X-ray photoelectron spectrum (XPS). It counts from the Fermi level. For a shift from a gas, the clean face's work function is added. A shift is this line less the other, so that a positive one is a higher binding energy. Its initial-state part is the change in the depth of the shell's Kohn–Sham level without a hole, and its final-state part is the rest, which is negative where the hole is better screened. Satellites, multiplets and vibrations are left out.", "method": "Plane-wave PAW DFT in VASP 6.6.1, in r²SCAN, RPBE and PBEsol, all on that one structure, with a cutoff of 450 eV, real-space projectors, Gaussian smearing of 0.15 eV, a Γ-centred 3×3 mesh, and the Coulomb kernel cut off across the vacuum. The PAW files are Ti_sv, N_GW, C and H. Each energy is the difference of two self-consistent total energies, with and without the hole (ΔSCF). The hole is spherical and has no spin, and the rest of the core is frozen. The runs have no spin. The electron goes to the Fermi level. Our own classical correction, for a charge and its mirror image with the calculated dipole, takes out the repulsion of the hole's periodic images. Charges are Bader's, from critic2, and count the hole's own. They're only a rough guide to a shift, since a hole makes its atom's basin swell, and the border between two atoms of one element moves easily. So a species' gain of Bader electrons overstates what the hole draws from the slab, most of all where its atom is bonded to the surface. A bond here is a distance within about 0.4 Å of the sum of two covalent radii.", "scale": "The calculation gives only differences, so each functional is made to match one measured line of each element, which no shift depends on: C 1s at 290.84 eV in CH4 gas (as given by Wang and Chong, 2025); Ti 2p3/2 at 453.8 eV from the Fermi level in titanium (as given by the X-Ray Data Booklet); N 1s at 405.52 eV in NH3 gas (as given by Jana and Herbert, 2023).", "known_errors": "Our lab check was on faces of metals, clean and with atoms or small molecules. r²SCAN missed 19 measured shifts of the substrate's own top atoms by 0.07 eV on average, or 20% of their mean size (RPBE by 0.06 eV and PBEsol by 0.06 eV), and by 0.1 at most, and had the right sign in 15 of the 15 of 0.2 eV or more. It missed 34 binding energies by 0.20 eV on average, or 0.05% (RPBE by 0.26 eV and PBEsol by 0.27 eV), and by 0.7 at most. In a change of those from one species or surface to another it missed by 0.29 eV, or 23% of the changes' mean size. That met our own marks. It had no case like this one, with such a species on this sort of substrate, so these values' errors may be larger. The scale of Ti is set in a metallic crystal, and carries over to other materials less well. On such scales r²SCAN's binding energies of gases were off from measurements by -0.1 to +0.1 eV for Sn, -1.2 to -0.3 eV for Ti, -1.1 to -0.3 eV for Cr, +0.3 to +0.4 eV for Fe and +0.2 to +0.9 eV for Co (at most 0.3%), and no other element was tested. A distance between such a line and another element's has that error too, and shifts between like compounds should be surer. On the molecules by which we chose the PAW files, r²SCAN's shifts differed on average from those of all-electron PySCF, whose whole core relaxes, by 0.05 eV for C (1%; 10 molecules; 0.03 eV in the final-state part alone), 0.09 eV for Ti (3%; 3 molecules; 0.10 eV in the final-state part alone) and 0.04 eV for N (1%; 8 molecules; 0.02 eV in the final-state part alone). In tests on Al, Cu or Ru, a line moved by 0.02 eV on average and 0.07 at most with the holes twice as far apart, at the same coverage (6 holes, in PBEsol); by 0.01 eV on average and 0.02 at most with a finer k-mesh (6 holes, in PBEsol); by 0.04 eV on average and 0.14 at most with a cutoff of 600 eV and exact projectors (6 holes, in r²SCAN). At the top of a tall species the holes' distance moved one by 0.11 eV. No thicker slab of a metal was tested. No shift of a surface species from a free molecule was checked against measurements, and such a one also has the error of the face's vacuum level. The lines are for this coverage, and include the field of the species in the other cells. In three PBEsol tests outside metals, a quarter of the coverage moved a line by 0.14 to 0.37 eV, or 14 to 27% of the species' change to the vacuum level. A line also depends on its structure: bonds 0.02 Å shorter moved one molecule's Hf 4f by 0.22 eV.", "substrate": {"about": "Its own lines are of a hole in a supercell of 128 atoms of the bulk crystal, at the slab's calculated lattice. The scales' crystals have lattices of their own, so even a pure metal's line can differ a little from the one that sets its scale.", "binding_energy_eV": {"Ti 2p3/2": {"r²SCAN": 454.73, "RPBE": 454.75, "PBEsol": 454.76}, "N 1s": {"r²SCAN": 397.22, "RPBE": 397.22, "PBEsol": 397.43}}, "clean_face's_work_function_eV": {"r²SCAN": 2.71, "RPBE": 2.63, "PBEsol": 2.91}, "work_function_with_the_species_in_r²SCAN_eV": 2.61}, "lines": [{"line": "C 1s", "atom": "C1", "which_is": "C in C2H4, bonded to 2 H and C, and to Ti of the surface", "atoms_like_it_with_itself": 2, "bond_lengths_ang": {"H": [1.08, 1.08], "C": [1.34], "surface Ti": [2.7]}, "height_over_the_clean_face's_outermost_heavy_atom_ang": 2.5, "binding_energy_eV": {"r²SCAN": 284.68, "RPBE": 284.59, "PBEsol": 284.66}, "shifts": [{"from": "free C2H4's C bonded to 2 H and C", "eV": {"r²SCAN": -3.45, "RPBE": -3.59, "PBEsol": -3.37}, "initial-state_part_in_r²SCAN_eV": 0.47, "final-state_part_in_r²SCAN_eV": -3.92}], "in_r²SCAN": {"bader_charge_without_and_with_the_hole_e": [-0.11, -1.28], "species'_gain_of_bader_electrons_with_the_hole": 0.91, "correction_for_the_hole's_images_already_included_eV": 0.0}}, {"line": "Ti 2p3/2", "atom": "Ti2", "which_is": "surface Ti bonded to 5 N, and to 2 C of the species", "atoms_like_it_with_itself": 1, "bond_lengths_ang": {"N": [2.08, 2.12, 2.12, 2.14, 2.14], "species C": [2.7, 2.7]}, "height_over_the_clean_face's_outermost_heavy_atom_ang": -0.1, "binding_energy_eV": {"r²SCAN": 454.79, "RPBE": 454.8, "PBEsol": 454.81}, "shifts": [{"from": "the substrate's own line", "eV": {"r²SCAN": 0.06, "RPBE": 0.05, "PBEsol": 0.05}, "initial-state_part_in_r²SCAN_eV": 0.15, "final-state_part_in_r²SCAN_eV": -0.09}], "in_r²SCAN": {"bader_charge_without_and_with_the_hole_e": [1.81, 1.44], "correction_for_the_hole's_images_already_included_eV": 0.0}}], "agreement_of_the_functionals": {"shifts_whose_sign_they_agree_on": 1, "shifts_whose_sign_they_disagree_on": 0, "other_shifts_within_0.1_eV_of_zero_in_one_or_more": 1, "their_mean_span": "0.12 eV, or 7% of the shifts' mean size"}, "clean_face's_top_atoms'_binding_energies_in_r²SCAN_eV": ["Ti bonded to 5 N, 0.2 Å deep: 454.80", "Ti bonded to 6 N, 2.2 Å deep: 454.55"], "structure": {"about": "In Å, with z along the outward normal. The atoms with lines are numbered, and the rest of the species and the slab's nearest atoms follow.", "cell_ang": [[10.77, 0.0, 0.0], [0.0, 10.77, 0.0], [0.0, 0.0, 19.0]], "atoms": ["C1 0.00 0.00 0.00", "Ti2 0.66 0.12 -2.62", "C 1.32 0.22 0.00", "H 2.03 -0.60 0.04", "H 1.73 1.22 0.04", "H -0.71 0.82 0.04", "H -0.41 -1.00 0.04", "N 0.66 0.12 -4.70", "N 0.24 2.20 -2.56", "N 1.08 -1.96 -2.56", "N 2.76 0.54 -2.58", "N -1.44 -0.30 -2.58", "Ti -1.39 -0.29 -4.70", "Ti 2.71 0.53 -4.70", "Ti 1.07 -1.94 -4.71", "Ti 0.25 2.18 -4.71", "Ti 3.15 -1.54 -2.71", "Ti 2.32 2.61 -2.72", "Ti -1.83 1.78 -2.71", "Ti -1.00 -2.37 -2.72"]}, "run_times": ["the ground state of a slab in VASP, in PBEsol and then RPBE and then r²SCAN (110 atoms): 2,292 s on 16 vCPUs (AMD EPYC).", "a core hole of a slab in VASP, in PBEsol and then RPBE and then r²SCAN, 2 runs (110 atoms): 1,829 to 3,823 s each on 16 vCPUs (AMD EPYC)."]}